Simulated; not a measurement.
{"formula": "MgSnF6", "space_group": "R-3", "property": "infrared spectrum", "method": {"name": "r²SCAN, from the harmonic vibrations at Γ and the Born charges", "program": "dft", "known_error": "In our tests of r²SCAN on 200 measured infrared and Raman lines of 41 crystals, half of the frequencies were within 1.6% and nine in ten within 7%, soft ones worst, but no intensity was compared with a measurement."}, "notes": ["By symmetry, the optical modes are 3Ag + 3Eg, seen in Raman spectra alone; and 4Au + 4Eu, seen in infrared spectra alone.", "Only a few kinds of bond are examined in naming a mode's motion, so it may also stretch others.", "The lines are at their harmonic, transverse frequencies. Stability away from Γ wasn't calculated. Intensities are areas, averaged over directions and for a mole of the formula as it's written. A relative one has the largest as 100, and is null where symmetry forbids the line. Brackets give the direction of the field that is absorbed. Only the main shares of the kinetic energy are given.", "The values leave out spin–orbit coupling.", "The remaining notes are on the crystal's structure and ground state.", "The gap of a halide in r²SCAN is typically 25 to 35% too narrow, by our tests."], "caution": "The crystal's structure or ground state is in some doubt; see the notes after the results.", "values": {"infrared_active_lines": 8, "strongest_line_cm-1": 583, "its_intensity_km_per_mol": 665, "total_intensity_km_per_mol": 1950, "highest_polar_longitudinal_frequency_cm-1": 667, "lines": [{"frequency_cm-1": 112, "symmetry": "Eg", "relative_intensity": null, "raman_active": true, "kinetic_energy": "F 100%"}, {"frequency_cm-1": 163, "symmetry": "Eu (⊥ c)", "relative_intensity": 6, "raman_active": false, "kinetic_energy": "F 97%"}, {"frequency_cm-1": 185, "symmetry": "Ag", "relative_intensity": null, "raman_active": true, "kinetic_energy": "F 100%"}, {"frequency_cm-1": 199, "symmetry": "Au (∥ c)", "relative_intensity": 4, "raman_active": false, "kinetic_energy": "F 85%"}, {"frequency_cm-1": 213, "symmetry": "Au (∥ c)", "relative_intensity": 29, "raman_active": false, "kinetic_energy": "F 76%"}, {"frequency_cm-1": 221, "symmetry": "Eu (⊥ c)", "relative_intensity": 43, "raman_active": false, "kinetic_energy": "F 58%, Sn 26%, Mg 16%"}, {"frequency_cm-1": 267, "symmetry": "Ag", "relative_intensity": null, "raman_active": true, "kinetic_energy": "F 100%"}, {"frequency_cm-1": 283, "symmetry": "Eg", "relative_intensity": null, "raman_active": true, "kinetic_energy": "F 100%"}, {"frequency_cm-1": 374, "symmetry": "Eu (⊥ c)", "relative_intensity": 44, "raman_active": false, "kinetic_energy": "Mg 71%, F 15%", "motion": "stretches Mg–F"}, {"frequency_cm-1": 382, "symmetry": "Au (∥ c)", "relative_intensity": 11, "raman_active": false, "kinetic_energy": "Mg 74%, Sn 15%", "motion": "stretches Mg–F"}, {"frequency_cm-1": 487, "symmetry": "Eg", "relative_intensity": null, "raman_active": true, "kinetic_energy": "F 100%", "motion": "stretches Sn–F"}, {"frequency_cm-1": 580, "symmetry": "Au (∥ c)", "relative_intensity": 57, "raman_active": false, "kinetic_energy": "F 84%", "motion": "stretches Sn–F"}, {"frequency_cm-1": 583, "symmetry": "Eu (⊥ c)", "relative_intensity": 100, "raman_active": false, "kinetic_energy": "F 85%", "motion": "stretches Sn–F"}, {"frequency_cm-1": 627, "symmetry": "Ag", "relative_intensity": null, "raman_active": true, "kinetic_energy": "F 100%", "motion": "stretches Sn–F"}]}, "structure": {"cell": {"a": 5.194, "c": 13.744}, "sites": [["Mg", "3a", 0, 0, 0], ["Sn", "3b", 0, 0, 0.5], ["F", "18f", -0.0006, 0.3875, 0.7503]], "relaxed_in": "r²SCAN", "starting_structure": "a calculated one from the Materials Project"}, "ground_state": {"method": "r²SCAN", "program": "dft", "energy_above_hull_meV_per_atom": 0, "magnetic_order": "none"}, "notes_on_the_results": {"notes": ["The Born charges, as means over directions and each element's atoms, are 2.21 for Mg, 3.68 for Sn and −0.98 for F. A line's dipole needn't follow from the mean Born charges, since their principal values run from −1.53 to −0.69 for F.", "The remaining notes are on the crystal's structure and ground state.", "Learned potentials relaxed some other structures of this formula and put them higher, and DFT didn't calculate them, so one may still be lower."]}, "run_times": {"this_property": ["r²SCAN DFPT Γ-point phonons, permittivity and Born charges with their ground state (8 atoms, 98 k-points, further k-points of its own for the field's response): 13 s on 16 vCPUs (AMD EPYC)."]}}